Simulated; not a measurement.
{"formula": "As2S3", "space_group": "P-1", "property": "point defect", "of": {"defect": "interstitial H"}, "method": {"name": "HSE06 supercell at one k-point, with the atoms held where r²SCAN+rVV10 left them after a search in PBEsol, and corrected for its size", "program": "VASP 6.6.1, with our DFT code for the band gap and the permittivities, and pydefect 0.10.1 for the correction", "known_error": "This sort of defect wasn't checked systematically, but donors' levels deeper than 0.1 eV were 0.3 eV from measured ones on average, and anion vacancies' 0.5 eV."}, "notes": ["Charges from +1 to −1 were calculated, in a supercell of 60 atoms whose images lie 10.5 Å apart. There, at one mean-value k-point, away from Γ, VASP relaxed twelve defect structures with PBEsol, and then, with r²SCAN+rVV10, the best at each charge that the defect held. A relaxation stops, often at its first step in the second functional, once it is predicted to gain under 4 meV more in the first or 8 meV in the second, and that gain is counted. One that runs out of steps may have up to 50 meV left. The size correction (after Kumagai and Oba) uses a static permittivity of 5.6 to 9.5 by axis.", "Only its likeliest places were calculated, so a lower one may have been missed. Only the nearest neighbours are listed, so longer bonds may be left out.", "The remaining notes are on the crystal's structure and ground state.", "A real form can lie above another if it is made at high pressure or temperature. DFT can also misrank two forms, as r²SCAN puts rutile above anatase, and hcp Co above bcc.", "The gap in r²SCAN+rVV10 is typically 20 to 30% too narrow, by our tests."], "caution": "Some of these results are doubtful; see the notes after them.", "structure": {"cell": {"a": 5.759, "b": 8.807, "c": 10.266, "alpha": 77.9, "beta": 76.19, "gamma": 89.85}, "sites": [["As", "2i", 0.0648, 0.1369, 0.3318], ["As", "2i", 0.1881, 0.8271, 0.1626], ["As", "2i", 0.3766, 0.6764, 0.8339], ["As", "2i", 0.3911, 0.3616, 0.6723], ["S", "2i", 0.0543, 0.2759, 0.6262], ["S", "2i", 0.0985, 0.0804, 0.1213], ["S", "2i", 0.2475, 0.4236, 0.881], ["S", "2i", 0.2427, 0.3802, 0.2523], ["S", "2i", 0.311, 0.7761, 0.6228], ["S", "2i", 0.4986, 0.1182, 0.7556]], "relaxed_in": "r²SCAN+rVV10", "starting_structure": "a measured one from the Crystallography Open Database"}, "values": {"host_band_gap_eV": 2.64, "stable_charges": [1, 0, -1], "transition_levels": [{"charges": "+1/0", "above_valence_band_eV": 1.47, "below_conduction_band_eV": 1.16}, {"charges": "0/-1", "above_valence_band_eV": 1.64, "below_conduction_band_eV": 1.0}]}, "ground_state": {"method": "r²SCAN+rVV10", "program": "our DFT code", "energy_above_hull_meV_per_atom": 6, "magnetic_order": "none"}, "notes_on_the_results": {"notes": ["VASP then ran HSE06 on three of the defect's structures and on the perfect cell, with the atoms held. Those are the states that were stable in r²SCAN or might become so, and the hybrid hasn't tested any other charge. The valence-band top is the perfect cell's highest level, moved by r²SCAN's step from its k-point to the true top, and the gap of 2.6 eV is HSE06's by our DFT code.", "As the Fermi level rises through the gap, the defect's charge goes from +1 to 0, then −1. (+1/0) lies 1.47 eV above the valence-band top and 1.16 eV below the conduction-band bottom. (0/−1) lies 1.64 eV above the valence-band top and 1.00 eV below the conduction-band bottom.", "Counting from the valence-band top, the study from r²SCAN+rVV10's energies, in the same gap, has (+1/0) at 1.39 eV; (0/−1) at 1.61 eV.", "At a charge of +1, it has 1 S at 1.39 Å. At a charge of 0, with one unpaired electron and 68% of the atoms' spin on one As, it has 1 S at 1.36 Å. At a charge of −1, it has 1 As at 1.56 Å, and one S atom has moved 1.3 Å off its site.", "The charge 0 is stable by only 0.08 eV, which is within this method's error, so it may not be stable at all. HSE06 often makes so wide a gap too narrow, by a few tenths of an eV or, in the widest, by over 2 eV, so levels may lie further from one edge or both than is given, and one just inside the true gap may be missed.", "The remaining notes are on the crystal's structure and ground state.", "The crystal lies 6 meV per atom above another structure of this formula, a measured one (COD 9008211) in space group P2_1/c."]}, "run_times": {"this_property": ["Our DFT code, r²SCAN single point (20 atoms, 24 k-points): 14 s on 4 vCPUs (AMD EPYC).", "Our DFT code, r²SCAN single point (20 atoms, 84 k-points): 11 s on 16 vCPUs (AMD EPYC).", "Our DFT code, r²SCAN single point with band energies, 4 runs (20 atoms): from 8 s (24 k-points, bands at 30 k-points) to 17 s (24 k-points, bands at 85 k-points) on 16 vCPUs (AMD EPYC), summing to 44 s.", "Our DFT code, HSE06 single point with band energies (20 atoms, 24 k-points, bands at 3 k-points): 2.2 min on 32 vCPUs (AMD EPYC).", "Our DFT code, r²SCAN DFPT Γ-point phonons, permittivity and Born charges with their ground state (20 atoms, 36 k-points, further k-points of its own for the field's response): 1.7 min on 16 vCPUs (AMD EPYC).", "pydefect, finite-size charge corrections, 14 runs: 2 to 3 s each on 4 vCPUs, summing to 30 s.", "Its runs, timed or not, include those on the perfect crystal, and the semilocal search for the defect's structures."]}}